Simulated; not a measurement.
{"formula": "AgAlS2", "space_group": "I-42d", "property": "Seebeck coefficient against doping and temperature", "of": {"carriers": "electrons"}, "method": {"name": "Boltzmann equation at a constant relaxation time, on r²SCAN's bands with spin–orbit coupling", "program": "The DFT code and BoltzTraP2 26.3.1", "known_error": "In our only tests with gaps over 1 eV in r²SCAN, on three oxides and TiCoSb, whose gaps reach 2.2 eV, it fell short of all 14 measured coefficients, typically by a third."}, "notes": ["BoltzTraP2 interpolated the bands from 351 k-points that symmetry leaves distinct, and misses further points near the edges by about 1 meV.", "Each mass is that of one parabolic band with as many electrons and the same conductivity or Seebeck coefficient.", "The values without an axis are for grains of all orientations side by side.", "While one sign of carrier conducts, the coefficient depends on how the relaxation time changes with energy, and not on its length. The second set of values has scattering in proportion to the density of states, which in doped crystals missed measurements by more, nearly always falling short, and sometimes had the wrong sign.", "The highest power factor is sought among the dopings of 10¹⁷ to 10²¹ per cm³ that give the coefficient the carriers' own sign, and leave the Fermi level within 0.5 eV of the gap.", "Doping only moves the Fermi level in the static crystal's bands, which is crude at 10²¹ per cm³. Phonon drag and polarons are left out, and whether the crystal can be so doped or so heated isn't calculated.", "The remaining notes are on the crystal's structure and ground state.", "r²SCAN puts Cu's and Ag's filled d levels too high, so such a compound's gap is typically 0.6 to 1.1 eV too narrow, and can close."], "caution": "Some of these results are doubtful; see the notes after them.", "values": {"net_doping_per_cm3": [1e+18, 1e+19, 1e+20, 1e+21], "seebeck_coefficient_microvolt_per_K": {"300 K": [-314, -136, -36, null], "600 K": [-404, -214, -71, null], "900 K": [-459, -265, -104, null]}, "seebeck_coefficient_with_scattering_by_density_of_states_microvolt_per_K": {"300 K": [-264, -98, -18, null], "600 K": [-352, -166, -38, null], "900 K": [-404, -212, -58, null]}, "seebeck_coefficient_by_axis_microvolt_per_K": {"a": {"300 K": [-314, -136, -37, null], "600 K": [-404, -214, -72, null], "900 K": [-459, -266, -104, null]}, "c": {"300 K": [-313, -136, -36, null], "600 K": [-403, -213, -71, null], "900 K": [-458, -264, -102, null]}}, "conductivity_over_relaxation_time_1e18_per_ohm_m_s": {"300 K": [0.11, 1.1, 9.4, null], "600 K": [0.11, 1.0, 9.2, null], "900 K": [0.1, 1.0, 8.9, null]}, "conductivity_over_relaxation_time_by_axis_1e18_per_ohm_m_s": {"a": {"300 K": [0.11, 1.1, 9.3, null], "600 K": [0.11, 1.0, 9.2, null], "900 K": [0.1, 0.99, 8.9, null]}, "c": {"300 K": [0.11, 1.1, 9.4, null], "600 K": [0.11, 1.1, 9.2, null], "900 K": [0.1, 1.0, 8.9, null]}}, "fermi_level_above_the_conduction_band_bottom_eV": {"300 K": [-0.03, 0.06, 0.29, null], "600 K": [-0.11, 0.02, 0.28, null], "900 K": [-0.22, -0.03, 0.26, null]}, "conductivity_mass_in_electron_masses": {"300 K": [0.25, 0.26, 0.3, null], "600 K": [0.27, 0.27, 0.31, null], "900 K": [0.28, 0.28, 0.32, null]}, "seebeck_mass_in_electron_masses": {"300 K": [0.24, 0.25, 0.26, null], "600 K": [0.25, 0.25, 0.26, null], "900 K": [0.25, 0.26, 0.27, null]}, "highest_power_factor_over_relaxation_time_1e10_W_per_m_K2_s": {"300 K": 2.0, "600 K": 5.5, "900 K": 9.9}, "doping_at_that_power_factor_per_cm3": {"300 K": 1e+19, "600 K": 3e+19, "900 K": 6e+19}, "seebeck_coefficient_at_that_power_factor_microvolt_per_K": {"300 K": -131, "600 K": -137, "900 K": -135}, "gap_of_these_bands_eV": 2.49}, "structure": {"cell": {"a": 5.73, "c": 10.345}, "sites": [["Ag", "4a", 0, 0, 0], ["Al", "4b", 0, 0, 0.5], ["S", "8d", 0.2952, 0.25, 0.125]], "relaxed_in": "r²SCAN", "starting_structure": "a calculated one from the Open Quantum Materials Database"}, "ground_state": {"method": "r²SCAN", "program": "dft", "energy_above_hull_meV_per_atom": 0, "magnetic_order": "none"}, "notes_on_the_results": {"notes": ["The bands have a gap of 2.49 eV, against a gap of 2.50 eV without spin–orbit coupling.", "Within 0.3 eV of their bottom, the conduction bands have minima at Γ (one valley).", "A null Seebeck coefficient at one doping is where the Fermi level would lie over 0.5 eV beyond the gap, which wasn't calculated.", "The remaining notes are on the crystal's structure and ground state.", "The crystal's relaxation began in space group Cc with 8 atoms in the primitive cell, and ended within 0.03 Å of the higher symmetry of space group I-42d."]}, "run_times": {"this_property": ["r²SCAN+SOC single point with band energies, 3 runs (8 atoms, 60 k-points): from 14 s (bands at 66 k-points) to 43 s (bands at 249 k-points) on 16 vCPUs (AMD EPYC), summing to 76 s.", "BoltzTraP2, band interpolation and Boltzmann transport (8 atoms, 14 bands, 351 irreducible k-points): 8 s on 4 vCPUs (AMD EPYC).", "BoltzTraP2, band interpolation and search for valleys (8 atoms, 14 bands, 351 irreducible k-points): 5 s on 4 vCPUs (AMD EPYC).", "Together these used 21 vCPU-minutes."]}}